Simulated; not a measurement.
{"step": "CHCHCHCHC* → CCHCHCHC* + H*", "face": "Rh(111)", "about": "Part of a network of reactions for the thermal atomic layer deposition of Rh on itself. The slab was cut from the crystal at rev-vdW-DF2's lattice (a = 3.811 Å), and is 6.6 Å thick, with its lowest 50% of atoms held. In rev-vdW-DF2's tests of this slab with Cl, CO and an adatom, a finer k-mesh than the energies' moved an energy of adsorption by up to 0.01 eV (0.6%), a wider cell (where the site was the same) by 0.04 eV (2.1%), and more held layers by 0.06 eV (3.0%), where the percentages are of those energies' mean size. The clean slab has no moment in rev-vdW-DF2, but r²SCAN+rVV10 has a magnetic state that is 3 meV an atom lower, which isn't used.", "method": "Plane-wave PAW DFT in our DFT code. rev-vdW-DF2 made the structures and vibrations, from starts that learned potentials proposed, and r²SCAN+rVV10, optB88-vdW and RPBE are single points on those structures. optB88-vdW is close kin to rev-vdW-DF2, so their agreement shows little, and RPBE has no dispersion, so it binds large fragments too weakly. A star marks what is adsorbed. Each fragment is alone in its cell on a clean face, where a film that grows is crowded and rough. Energies are electronic, with no zero-point energy unless they say so. The slab is Rh64, with its lowest 32 atoms held, in a cell of 1.01 nm² by 25 Å, with a dipole correction. Its k-mesh is 2×2 shifted for structures and 3×3 shifted for energies, which are extrapolated from a Gaussian smearing of 0.2 eV. Each energy had a search for lower electronic states. rev-vdW-DF2's also tested for a magnet, and the other methods have spin only where it found one. Wavenumbers are with the slab held still, so by the reduced mass the stretch of a bond to one of its atoms is too low, by up to about half where that atom is much the lighter. Reactants and products are each at their lowest found, and apart, from runs that aren't among those timed here. Atoms count as bonded within 1.22 times the sum of their covalent radii plus 0.1 Å, and hollows of different stacking aren't told apart.", "search": "The learned potential PET-MAD began 18 scans and 40 guesses with the bonds half made, and refined the lowest, which it also tried at 24 other places. Another learned potential climbed from 32 copies of the lowest tops. DFT tried 3 of the lowest paths, and a lower one may exist. Moves between sites and conformers are taken to be faster than the step. One calculator jumped between all these structures, which is the likely cause of any warning on its trajectory's energy.", "known_errors": ["Against 15 barriers of small molecules on Ru, Rh, Ir and NiAl, derived from measurements (three are those of functionals that match molecular beams, one of them RPBE), the mean absolute error was 0.41 eV (46% of the mean size) in rev-vdW-DF2, 0.50 (55%) in r²SCAN+rVV10, 0.35 (39%) in optB88-vdW and 0.16 (18%) in RPBE. On average rev-vdW-DF2 put the 7 from the gas 0.56 eV (77%) too low, the 5 splittings on the surface 0.29 eV (31%) too low and the 3 recombinations 0.28 eV (22%) too high. In rev-vdW-DF2, 29 differences between them of over 0.2 eV (0.87 on average) were 58% off, and 86% had the right sign. So rev-vdW-DF2 missed our pass mark (0.2 eV and 25%, with differences under 50% off and 85% right in sign). RPBE met it. Trends between faces are barely tested. No measured case had a halogen, a precursor or a large ligand, or was on Mo or a silicide.", "A random 162 steps were searched again on PET-MAD alone, about three times as hard and from another seed. In rev-vdW-DF2 its top was over 0.1 eV lower (about 14% of a typical barrier) in 24, and that much higher in 11. Only 10 of the lower ones were converged saddles that lead to the products, and those were at most 0.5 eV lower.", "As a test of the program alone, VASP made r²SCAN+rVV10 single points on the same structures for 1099 steps of smaller fragments without spin. Its barriers differed from our DFT code's by a mean 0.004 eV (0.6% of their mean size), and by at most 0.03."], "outcome": "The top is a saddle that was converged on DFT's forces, with a negative curvature along its mode. DFT relaxations from its two sides gave the structures before and after it. Those could stop at 0.05 eV/Å, so either may be a shelf and no true minimum.", "top_above_the_reactants_eV": {"rev-vdW-DF2": 0.39, "r²SCAN+rVV10": 0.35, "optB88-vdW": 0.42, "RPBE": 0.37, "range": "0.07 eV, 18% of their mean size (0.07 eV without RPBE)"}, "reaction_energy_eV": {"rev-vdW-DF2": -0.23, "r²SCAN+rVV10": -0.3, "optB88-vdW": -0.21, "RPBE": -0.27, "range": "0.09 eV, 36% of their mean size (0.09 eV without RPBE)", "signs": "agree"}, "rates": {"about": "By transition-state theory, at kT/h over the highest in free energy of the top and the two sides, with no tunnelling, diffusion or count of equivalent paths. Where two fragments meet, a constant is per site, and is to be multiplied by both coverages. The adsorbate's atoms vibrate harmonically on a rigid slab, with imaginary modes and those under 50 cm⁻¹ raised to that, which understates the entropy of what is loosely bound.", "°C": [200, 300, 400], "forward": {"rev-vdW-DF2_zero_point_change_to_the_top_eV": -0.13, "rev-vdW-DF2_prefactor_over_the_top_at_300_°C_per_s": "2.6e+13", "log10_rate_constant_per_s": {"rev-vdW-DF2": [10.6, 11.1, 11.6], "r²SCAN+rVV10": [11.0, 11.5, 11.9], "optB88-vdW": [10.2, 10.8, 11.3], "RPBE": [10.8, 11.3, 11.7], "range": [0.8, 0.7, 0.6], "range_without_RPBE": [0.8, 0.7, 0.6]}}, "backward": {"rev-vdW-DF2_zero_point_change_to_the_top_eV": -0.01, "rev-vdW-DF2_prefactor_over_the_top_at_300_°C_per_s": "8.8e+12", "log10_rate_constant_per_s": {"rev-vdW-DF2": [6.4, 7.6, 8.4], "r²SCAN+rVV10": [6.1, 7.3, 8.2], "optB88-vdW": [6.3, 7.5, 8.3], "RPBE": [6.2, 7.4, 8.3], "range": [0.3, 0.3, 0.2], "range_without_RPBE": [0.3, 0.3, 0.2]}}}, "in_rev-vdW-DF2": {"apart": {"CHCHCHCHC*": "C to 3 Rh; C to 1 Rh (×3); C to 2 Rh", "CCHCHCHC*": "C to 3 Rh (×2); C to 1 Rh (×2)", "H*": "H to 3 Rh"}, "along_the_path": {"before": {"eV_against_the_top_on_the_structures_mesh": -0.12, "parting_C8–H9_Å": 1.16, "bonded": "C to 3 Rh (×2); C to 1 Rh (×2); H to 1 Rh"}, "top": {"eV_against_the_top_on_the_structures_mesh": 0.0, "parting_C8–H9_Å": 1.5, "bonded": "C to 3 Rh (×2); C to 1 Rh (×2); H to 1 Rh"}, "after": {"eV_against_the_top_on_the_structures_mesh": -0.63, "parting_C8–H9_Å": 3.13, "bonded": "C to 3 Rh (×2); C to 1 Rh (×2); H to 3 Rh"}}, "at_the_top": {"bonds_to_the_slab_Å": {"C1–Rh(s)": [1.95, 1.97, 2.04], "C2–Rh(s)": [2.35], "C6–Rh(s)": [2.36], "C8–Rh(s)": [1.99, 1.99, 2.07], "H9–Rh(s)": [1.64]}, "own_bonds_Å": {"C1–C2": 1.42, "C2–H3": 1.09, "C2–C4": 1.41, "C4–H5": 1.09, "C4–C6": 1.41, "C6–H7": 1.09, "C6–C8": 1.43}, "bader_charge_e": -0.53, "bader_charges_e": {"C1": -0.33, "C2": -0.04, "H3": 0.07, "C4": -0.0, "H5": 0.05, "C6": -0.04, "H7": 0.06, "C8": -0.31, "H9": 0.02}, "work_function_eV": {"clean": 5.43, "with_it": 4.66}, "d_band_centre_of_the_bonded_atoms_when_clean_eV": -1.77, "largest_move_of_a_slab_atom_Å": 0.15, "wavenumbers_cm-1": "704i 97 199 228 294 364 425 437 497 516 559 613 726 817 829 903 985 1114 1176 1193 1323 1410 1416 1850 3054 3059 3082", "structure_Å": "C1 0.00 0.00 1.27; C2 -0.78 -0.57 2.32; H3 -1.51 0.06 2.84; C4 -0.57 -1.88 2.79; H5 -1.25 -2.25 3.57; C6 0.45 -2.76 2.35; H7 0.59 -3.69 2.91; C8 1.39 -2.41 1.34; H9 2.68 -3.05 1.75; Rh(s) 0.00 1.55 0.10; Rh(s) 1.40 -0.82 0.15; Rh(s) -1.42 -0.84 0.07; Rh(s) -0.04 -3.22 0.09; Rh(s) 2.75 -3.20 0.11"}}, "run_times": ["a search for a fragment's poses with the learned potential PET-MAD (73 atoms): 223 s on 16 vCPUs (AMD EPYC).", "a search for a step's saddles with the learned potential PET-MAD (73 atoms): 287 s on 16 vCPUs (AMD EPYC).", "rev-vdW-DF2 search for a saddle and its ends in our DFT code, with the learned potential PET-MAD choosing the steps, 2 runs (73 atoms): 427 to 512 s each on 16 vCPUs (AMD EPYC).", "rev-vdW-DF2 relaxation of a slab in our DFT code (64 atoms): 27 s on 16 vCPUs (AMD EPYC).", "rev-vdW-DF2 single point on a slab in our DFT code, with a search for lower electronic states, 3 runs (64 to 73 atoms): 18 to 249 s each on 16 vCPUs (AMD EPYC).", "r²SCAN+rVV10 single point on a slab in our DFT code, with a search for lower electronic states, 2 runs (64 to 73 atoms): 101 to 141 s each on 16 vCPUs (AMD EPYC).", "optB88-vdW single point on a slab in our DFT code, with a search for lower electronic states, 2 runs (64 to 73 atoms): 40 to 73 s each on 16 vCPUs (AMD EPYC).", "RPBE single point on a slab in our DFT code, with a search for lower electronic states, 2 runs (64 to 73 atoms): 29 to 54 s each on 16 vCPUs (AMD EPYC).", "searches for saddles and their ends with a learned potential, and not DFT (73 atoms): 22 s on one shared H100.", "rev-vdW-DF2 force constants of an adsorbate by finite differences in our DFT code, 2 runs (73 atoms): 256 to 498 s each on 16 vCPUs (AMD EPYC)."]}